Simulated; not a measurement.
{"formula": "Cu3NbS4", "space_group": "P-43m", "property": "point defect", "of": {"defect": "Nb on Cu's site"}, "method": {"name": "DD-RSH-CAM supercell at one k-point, with the atoms held where r²SCAN left them after a search in PBEsol, and corrected for its size", "program": "VASP 6.6.1, with our DFT code for the band gap and the permittivities, and pydefect 0.10.1 for the correction", "known_error": "This sort of defect wasn't checked systematically, but donors' levels deeper than 0.1 eV were 0.4 eV from measured ones on average, and anion vacancies' 0.2 eV."}, "notes": ["Only the nearest neighbours are listed, so longer bonds may be left out.", "The remaining notes are on the crystal's structure and ground state.", "r²SCAN puts Cu's and Ag's filled d levels too high, so such a compound's gap is typically 0.6 to 1.1 eV too narrow, and can close."], "caution": "Some of these results are doubtful; see the notes after them.", "structure": {"cell": {"a": 5.485}, "sites": [["Cu", "3c", 0, 0.5, 0.5], ["Nb", "1b", 0.5, 0.5, 0.5], ["S", "4e", 0.2568, 0.2568, 0.2568]], "relaxed_in": "r²SCAN", "starting_structure": "a measured one from the Crystallography Open Database"}, "values": {"host_band_gap_eV": 3.22, "stable_charges": [2, 1, 0, -1], "transition_levels": [{"charges": "+2/+1", "above_valence_band_eV": 0.23, "below_conduction_band_eV": 3.0}, {"charges": "+1/0", "above_valence_band_eV": 1.43, "below_conduction_band_eV": 1.79}, {"charges": "0/-1", "above_valence_band_eV": 2.65, "below_conduction_band_eV": 0.58}]}, "ground_state": {"method": "r²SCAN", "program": "our DFT code", "energy_above_hull_meV_per_atom": 0, "magnetic_order": "none"}, "notes_on_the_results": {"notes": ["Charges from +4 to −2 were calculated, in a supercell of 48 atoms whose images lie 9.5 Å apart. There, at one mean-value k-point, away from Γ, VASP relaxed 20 defect structures with PBEsol, and then, with r²SCAN, the best at each charge that the defect held. A relaxation stops, often at its first step in the second functional, once it is predicted to gain under 4 meV more in the first or 8 meV in the second, and that gain is counted. One that runs out of steps may have up to 50 meV left. The size correction (after Kumagai and Oba) uses a static permittivity of 6.4.", "VASP then ran DD-RSH-CAM on five of the defect's structures and on the perfect cell, with the atoms held. Those are the states that were stable in r²SCAN or might become so, and the hybrid hasn't tested any other charge. The valence-band top is the perfect cell's highest level, moved by r²SCAN's step from its k-point to the true top, and the gap of 3.2 eV is DD-RSH-CAM's by our DFT code. DD-RSH-CAM's share of exact exchange falls from 100% at short range to 16% at long range, which is the inverse of the crystal's electronic permittivity, and is half way between at 0.4 Å. Where a band edge is made of d levels whose shell isn't full, DD-RSH-CAM's gap can be far too wide: by 1 to 3 eV in the monoxides from MnO to NiO (Liu et al., 2020, J. Phys.: Condens. Matter 32, 015502). In our tests it is 0.7 eV too wide in TiO₂, whose shell is empty, and in LiCoO₂, whose cobalt has no moment, it is 6.5 eV where HSE06 gives 4.2. In our tests DD-RSH-CAM gives Cu₂O its measured gap, but makes those of CuCl, CuBr and CuI 0.5 to 0.8 eV too wide.", "As the Fermi level rises through the gap, the defect's charge goes from +2 to +1, then 0, then −1. (+2/+1) lies 0.23 eV above the valence-band top and 3.00 eV below the conduction-band bottom. (+1/0) lies 1.43 eV above the valence-band top and 1.79 eV below the conduction-band bottom. (0/−1) lies 2.65 eV above the valence-band top and 0.58 eV below the conduction-band bottom.", "Counting from the valence-band top, the study from r²SCAN's energies, in HSE06's gap of 2.6 eV, has (+2/+1) at 0.36 eV; (+1/0) at 1.28 eV; (0/−1) at 2.17 eV. That puts (+2/+1) 2.27 eV, (+1/0) 1.35 eV and (0/−1) 0.46 eV below HSE06's conduction-band bottom.", "At a charge of +2, it has 4 S at 2.42 Å and 2 Nb at 2.84 Å, where Cu had 4 S at 2.35 Å and 2 Nb at 2.74 Å. At a charge of +1, with one unpaired electron and 81% of the atoms' spin on three Nb, it has 4 S at 2.43 Å and 2 Nb at 2.85 Å, where Cu had 4 S at 2.35 Å and 2 Nb at 2.74 Å. At a charge of 0, it has 4 S at 2.43 Å and 2 Nb at 2.86 Å, where Cu had 4 S at 2.35 Å and 2 Nb at 2.74 Å. At a charge of −1, with one unpaired electron and 78% of the atoms' spin on one Nb, it has 4 S at 2.43 Å and 2 Nb at 2.87 Å, where Cu had 4 S at 2.35 Å and 2 Nb at 2.74 Å.", "Where Nb has a partly filled d or f shell, its levels are less sure, since its structures and spins are r²SCAN's, and a hybrid too can misplace such a shell. That near the valence-band top, and at so high a charge, (+2/+1) may not lie in the gap at all, given the error of the correction for the cell's size."]}, "run_times": {"this_property": ["Our DFT code, r²SCAN DFPT permittivity and Born charges with their ground state (8 atoms, 5×5×5 k-mesh, further k-points of its own for the field's response): 14 s on 4 vCPUs (AMD EPYC).", "Our DFT code, RPA@r²SCAN dielectric matrix at one q-point with its ground state (8 atoms, 4 k-points, 688 empty bands, 150 eV screening cutoff): 9 s on 16 vCPUs (AMD EPYC).", "Our DFT code, DD-RSH-CAM single point (8 atoms, 54 k-points): 27 s on 16 vCPUs (AMD EPYC).", "Our DFT code, DD-RSH-CAM's screened stand-in single point with band energies (8 atoms, 54 k-points, bands at 5 k-points): 50 s on 16 vCPUs (AMD EPYC).", "Our DFT code, r²SCAN single point (8 atoms, 54 k-points): 7 s on 4 vCPUs (AMD EPYC).", "Our DFT code, HSE06 single point with band energies (8 atoms, 54 k-points, bands at 5 k-points): 41 s on 16 vCPUs (AMD EPYC).", "Our DFT code, r²SCAN single point with band energies (8 atoms, 108 k-points, bands at 4 k-points): 8 s on 4 vCPUs (AMD EPYC).", "Our DFT code, r²SCAN DFPT Γ-point phonons, permittivity and Born charges with their ground state (8 atoms, 5×5×5 k-mesh, further k-points of its own for the field's response): 19 s on 16 vCPUs (AMD EPYC).", "pydefect, finite-size charge corrections, 23 runs: 3 s each on 4 vCPUs, summing to 69 s.", "Its runs, timed or not, include those on the perfect crystal, and the semilocal search for the defect's structures."]}}